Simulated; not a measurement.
{"formula": "ZrCo4Ga", "space_group": "F-43m", "property": "magnetic ground state among collinear orders", "method": {"name": "r²SCAN", "program": "dft", "known_error": "On metals of V to Ni other than oxides and halides in our tests, it told rightly whether a magnet has a net moment or is an antiferromagnet in 82 of 96, made strong magnets' net moments 14% too large on average, and gave moments to 13 of 22 that have no magnetic order. Its competing phases and elements may have used any of our builds. Put on one zero, their energies agreed within 0.13 meV per atom in nine of ten, but about one magnetic run in fifty ended in another state."}, "notes": ["The moments are spins alone, and a site's is that within a sphere whose radius is about 0.4 of its atom's shortest bond.", "Moments that are too large can reverse the polarisation's sign, as they do in iron.", "r²SCAN puts the magnetic metals Cr, Fe and Co too low in energy beside many of their compounds, so one that has been made can seem unstable, most of all where that element is among its competing phases.", "In our tests r²SCAN made most magnetic metals' net moments too large, a few by over half. A weak moment can be several times too large, and even a large one may not be real."], "caution": "Some of these results are doubtful; see the notes after them.", "values": {"magnetic_order": "ferromagnetic", "kind_of_order_is_decided_in_this_method": true, "net_moment_μB_per_formula_unit": 6.39, "magnetisation_T": 0.94, "site_moments_μB": {"Zr": -0.34, "Co": 1.81, "Ga": 0.05}, "spin_polarisation_at_fermi_level_percent": -30, "list_of_orders": [{"order": "parallel spins", "energy_meV_per_magnetic_atom": 0}, {"order": "spins opposed in 1/4 of the Co–Co pairs at 2.41 Å and half at 4.17 Å", "energy_meV_per_magnetic_atom": 50}, {"order": "spins opposed in 1/3 of the Co–Co pairs at 2.41 Å and 2/3 at 4.17 Å", "energy_meV_per_magnetic_atom": 70}, {"order": "spins opposed in 2/3 of the Co–Co pairs at 2.41 Å and 2/3 at 4.17 Å (1.1 μB on Co)", "energy_meV_per_magnetic_atom": 168}]}, "structure": {"cell": {"a": 6.809}, "sites": [["Zr", "4a", 0, 0, 0], ["Co", "16e", 0.6253, 0.6253, 0.6253], ["Ga", "4c", 0.25, 0.25, 0.25]], "relaxed_in": "r²SCAN", "starting_structure": "a calculated one from the Alexandria database"}, "ground_state": {"method": "r²SCAN", "program": "dft", "energy_above_hull_meV_per_atom": 91}, "notes_on_the_results": {"notes": ["By their coarse meshes of k-points, the list's energies can be several meV off.", "The polarisation is averaged over about 0.1 eV, and is negative since it favours the minority spin.", "The opposed moments on Zr are too small to count in the order's name, and over 0.5 μB they would make it ferrimagnetic.", "This is the lowest state found from nine collinear starts. The list's distances and energies, per Co, are from rougher runs with fewer k-points, on the structure relaxed from parallel spins. With the two compared states relaxed and with the full k-points, the best other state lies 37 meV per Co higher. The list leaves out further states, from +64 up.", "The best other state, which lay at +64 meV per Co in the rougher runs, has relaxed into a structure that differs from the ground state's by a strain of up to 2.4% and shifts of up to 0.07 Å. A start with parallel spins that is relaxed from there reaches no clearly lower form."]}}